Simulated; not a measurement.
{"material": "PtSSe on MoSe₂", "family": "stacked monolayers of transition-metal dichalcogenides", "design": {"first": "MoSe2", "second": "PtSSe"}, "what": "The band offsets of one monolayer on another. The barrier for an electron is the second sheet's conduction edge less the first's, and for a hole the first's valence edge less the second's. Where a sheet's two faces are of different elements, the one named last faces the other sheet. A polar sheet's free structure may be given either way up. No sheet's stability was tested. Structures are Cartesian, in Å.", "method": "Each free sheet is relaxed in r²SCAN+rVV10 within its structure type, after a rough relaxation in PBEsol. Its band edges against the vacuum are HSE06's, with r²SCAN's shift by spin–orbit coupling. A slightly strained common cell, relaxed in r²SCAN+rVV10, adds the dipole that joining makes. It stands for a twisted or incommensurate stack, on which the spacing and binding depend. The sheets' mixing of states and screening of each other are left out, as are excitons, and an alloy is one ordered cell. All is in VASP, without spin polarisation.", "check_against_measurements": {"summary": "Five measured barriers for electrons, all between dichalcogenides of Mo, W or Pt, were missed by 0.07 eV on average, and the difference between two that share a sheet by 0.13 eV, against 0.29 for predicting no change. Three are differences of excitons' energies that neglect their binding, so are probably too small (Baranowski 2017, Catanzaro 2023, Zhao 2024), one is converted from a valence offset (Li 2021, with Goryca 2019's gaps), and the only one from tunnelling spectra was missed by 0.26 eV (Zhang 2025). No polar sheet, no sheet of Zr, Hf or Pd, and no gap or binding energy was checked.", "properties": {"barrier for electrons": {"bar": "missed, with only five measured junctions and four independent changes, where it asks for six of each (their error in a change was 0.13 eV, against 0.29 for predicting none)", "least_change_taken_as_resolved": "0.3 eV"}}, "failed": {"barrier for holes": "an error in a change of 1.12 eV, against a bar of 0.35 and 1.07 for predicting no change, mostly through three doubtful measurements among nine"}}, "caution": "Some of these results are doubtful; see the notes after them.", "first": {"name": "MoSe2", "formula": "MoSe2", "structure_type": "trigonal prisms, like MoS₂", "edges_against_the_facing_vacuum_eV": {"r2SCAN": {"valence": -5.551, "conduction": -3.987}, "HSE06": {"valence": -5.744, "conduction": -3.84}, "HSE06_with_spin_orbit_shift": {"valence": -5.643, "conduction": -3.849}}, "edges_in_this_cell's_zone": ["K", "K"], "gap_eV": 1.795, "least_direct_gap_eV": 1.795, "vacuum_rise_from_far_to_facing_side_eV": 0.0, "before_relaxing": {"symbols": ["Se", "Mo", "Se"], "cell": [[3.3536, 0.0, 0.0], [-1.6768, 2.904303, 0.0], [0.0, 0.0, 17.349461]], "positions": [[-0.0, 1.936202, 7.0], [0.0, 0.0, 8.674731], [-0.0, 1.936202, 10.349461]]}, "relaxed": {"symbols": ["Se", "Mo", "Se"], "cell": [[3.307754, 0.0, 0.0], [-1.653877, 2.864599, 0.0], [0.0, 0.0, 17.318361]], "positions": [[-0.0, 1.909733, 7.0], [-0.0, 0.0, 8.65918], [-0.0, 1.909733, 10.318361]]}}, "second": {"name": "PtSSe", "formula": "PtSeS", "structure_type": "octahedra, like CdI₂", "edges_against_the_facing_vacuum_eV": {"r2SCAN": {"valence": -5.9, "conduction": -4.115}, "HSE06": {"valence": -6.179, "conduction": -3.911}, "HSE06_with_spin_orbit_shift": {"valence": -6.042, "conduction": -3.931}}, "edges_in_this_cell's_zone": ["Γ", "0.45 Å⁻¹ from Γ"], "gap_eV": 2.111, "least_direct_gap_eV": 2.29, "vacuum_rise_from_far_to_facing_side_eV": -0.744, "before_relaxing": {"symbols": ["S", "Pt", "Se"], "cell": [[3.4463, 0.0, 0.0], [-1.72315, 2.984583, 0.0], [0.0, 0.0, 16.970596]], "positions": [[-0.0, 1.989722, 7.0], [0.0, 0.0, 8.359818], [1.72315, 0.994861, 9.970596]]}, "relaxed": {"symbols": ["S", "Pt", "Se"], "cell": [[3.606292, 0.0, 0.0], [-1.803146, 3.12314, 0.0], [0.0, 0.0, 16.576884]], "positions": [[-0.0, 2.082093, 7.0], [-0.0, 0.0, 8.224162], [1.803146, 1.041047, 9.576884]]}}, "alignment": "type II, with electrons in PtSSe and holes in MoSe₂, 1.76 eV apart", "barriers_from_first_into_second_eV": {"electron": -0.038, "hole": 0.354}, "stack": {"principal_strains": [[-0.0191, -0.0191], [0.0202, 0.0202]], "spacing_A": 3.518, "rigid_binding_meV_per_A2": 16.05, "rise_of_second_sheet_by_the_dipole_eV": 0.044, "before_relaxing": {"symbols": ["Se", "Mo", "Se", "Se", "Mo", "Se", "Se", "Mo", "Se", "Se", "Mo", "Se", "Se", "Mo", "Se", "Se", "Mo", "Se", "Se", "Mo", "Se", "Se", "Mo", "Se", "Se", "Mo", "Se", "S", "Pt", "Se", "S", "Pt", "Se", "S", "Pt", "Se", "S", "Pt", "Se", "S", "Pt", "Se", "S", "Pt", "Se", "S", "Pt", "Se"], "cell": [[9.73418, 0.0, 0.0], [-4.86709, 8.430047, 0.0], [0.0, 0.0, 23.171245]], "positions": [[-0.0, 1.873344, 7.0], [0.0, 0.0, 8.65918], [-0.0, 1.873344, 10.318361], [-1.622364, 4.68336, 7.0], [-1.622363, 2.810016, 8.65918], [-1.622364, 4.68336, 10.318361], [-3.244727, 7.493375, 7.0], [-3.244727, 5.620031, 8.65918], [-3.244727, 7.493375, 10.318361], [3.244726, 1.873344, 7.0], [3.244727, 0.0, 8.65918], [3.244726, 1.873344, 10.318361], [1.622363, 4.68336, 7.0], [1.622363, 2.810016, 8.65918], [1.622363, 4.68336, 10.318361], [-1e-06, 7.493375, 7.0], [-0.0, 5.620031, 8.65918], [-1e-06, 7.493375, 10.318361], [6.489453, 1.873344, 7.0], [6.489453, 0.0, 8.65918], [6.489453, 1.873344, 10.318361], [4.86709, 4.68336, 7.0], [4.86709, 2.810016, 8.65918], [4.86709, 4.68336, 10.318361], [3.244726, 7.493375, 7.0], [3.244726, 5.620031, 8.65918], [3.244726, 7.493375, 10.318361], [5.872389, 0.972862, 16.171245], [7.262985, 2.578585, 14.947083], [5.177089, 2.980015, 13.594361], [3.091194, 3.381447, 16.171245], [4.481791, 4.98717, 14.947083], [2.395895, 5.3886, 13.594361], [-2.471195, 8.198616, 16.171245], [3.786493, 1.374292, 14.947083], [1.700597, 1.775723, 13.594361], [0.31, 5.790031, 16.171245], [1.700597, 7.395754, 14.947083], [-0.385299, 7.797185, 13.594361], [-0.385298, 2.177154, 16.171245], [1.005298, 3.782877, 14.947083], [-1.080598, 4.184308, 13.594361], [3.786492, 6.994324, 16.171245], [0.31, 0.17, 14.947083], [7.958284, 0.571431, 13.594361], [6.567687, 4.585739, 16.171245], [-1.775896, 6.191462, 14.947083], [5.872388, 6.592893, 13.594361]]}, "relaxed": {"symbols": ["Se", "Mo", "Se", "Se", "Mo", "Se", "Se", "Mo", "Se", "Se", "Mo", "Se", "Se", "Mo", "Se", "Se", "Mo", "Se", "Se", "Mo", "Se", "Se", "Mo", "Se", "Se", "Mo", "Se", "S", "Pt", "Se", "S", "Pt", "Se", "S", "Pt", "Se", "S", "Pt", "Se", "S", "Pt", "Se", "S", "Pt", "Se", "S", "Pt", "Se"], "cell": [[9.73418, 0.0, 0.0], [-4.86709, 8.430047, 0.0], [0.0, 0.0, 23.38631]], "positions": [[-0.000188, 1.873012, 7.002863], [-0.000341, 0.000562, 8.685788], [-0.001596, 1.874385, 10.371404], [-1.623773, 4.683076, 7.000562], [-1.622864, 2.81035, 8.684585], [-1.627485, 4.688953, 10.359492], [-3.245127, 7.494727, 7.001567], [6.487006, 5.622647, 8.682328], [-3.240403, 7.497773, 10.3652], [3.245702, 1.874141, 7.002352], [3.246736, 0.001288, 8.681745], [3.248791, 1.873259, 10.370984], [1.623032, 4.681734, 7.001333], [1.622452, 2.807507, 8.684909], [1.617882, 4.678891, 10.364786], [0.001195, 7.493865, 7.0], [-0.000391, 5.618409, 8.678699], [0.004627, 7.489705, 10.355607], [6.489753, 1.873962, 7.002516], [6.492297, 0.000361, 8.682955], [6.489901, 1.873503, 10.371203], [4.866342, 4.683277, 7.002555], [4.868248, 2.810821, 8.686014], [4.866001, 4.684958, 10.372214], [3.245591, 7.492874, 7.002519], [3.243701, 5.618749, 8.685003], [3.244835, 7.489608, 10.370201], [5.872457, 0.972993, 16.385431], [7.262526, 2.57773, 15.194215], [5.176275, 2.980674, 13.881792], [3.090549, 3.381739, 16.38631], [4.481814, 4.986239, 15.196638], [2.400269, 5.390428, 13.885202], [-2.472559, 8.19879, 16.384777], [3.785685, 1.375019, 15.196334], [1.701551, 1.776701, 13.882013], [0.309894, 5.790781, 16.383656], [1.701191, 7.396131, 15.193676], [-0.390103, 7.800524, 13.891963], [-0.384683, 2.176681, 16.382369], [1.005871, 3.783083, 15.19451], [-1.076647, 4.181428, 13.888176], [3.786296, 6.994312, 16.384956], [0.309474, 0.169668, 15.191703], [7.957544, 0.573223, 13.881501], [6.568069, 4.584462, 16.385452], [-1.777397, 6.191161, 15.195666], [5.868876, 6.586918, 13.8845]]}}, "notes_on_the_results": {"warnings": ["One barrier is too near zero for this method to settle the type of alignment."]}, "run_times": ["r²SCAN+rVV10 relaxation of a free sheet in VASP, on 10×10 k-points (3 atoms): 293 s on 16 vCPUs (Intel Xeon).", "r²SCAN and HSE06 bands of a free sheet in VASP, on 18×18 k-points, 2 runs (3 atoms): 258 to 274 s each on 16 vCPUs (AMD EPYC, Intel Xeon).", "r²SCAN bands of a free sheet with spin–orbit coupling in VASP, on 36×36 k-points, 2 runs (3 atoms): 374 to 449 s each on 16 vCPUs (Intel Xeon).", "r²SCAN+rVV10 relaxation of a free sheet in VASP, on 9×9 k-points (3 atoms): 334 s on 16 vCPUs (Intel Xeon).", "r²SCAN+rVV10 search for the stack's spacing in VASP, on 3×3 k-points (48 atoms): 1,898 s on 16 vCPUs (AMD EPYC).", "r²SCAN+rVV10 relaxation of the stack in VASP, on 3×3 k-points (48 atoms): 1,247 s on 16 vCPUs (AMD EPYC).", "r²SCAN+rVV10 energy and dipole of the stack in VASP, on 3×3 k-points (48 atoms): 840 s on 16 vCPUs (AMD EPYC).", "r²SCAN+rVV10 energy and dipole of the stack's lower sheet in VASP, on 3×3 k-points (27 atoms): 631 s on 16 vCPUs (AMD EPYC).", "r²SCAN+rVV10 energy and dipole of the stack's upper sheet in VASP, on 3×3 k-points (21 atoms): 307 s on 16 vCPUs (AMD EPYC)."]}